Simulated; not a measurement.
{"formula": "MnGeO3", "space_group": "Pbca", "property": "sound speeds, the Debye temperature, and rough estimates of the thermal conductivity", "method": {"name": "Christoffel's equation for sound, starting from the crystal as relaxed in rev-vdW-DF2", "program": "VASP 6.6.1", "in_general": "The elastic constants, from strained cells in the ground state's own method, give the speeds and the Debye temperature. Cahill's model gives the conductivity of a glass, and Slack's formula a rough one for the crystal, with no scattering calculated and the anharmonicity guessed from Poisson's ratio. In our test on 51 measured crystals, with r²SCAN's elastic constants, Slack's was typically off by a factor of 2.6, either way. The ground state's own program gives the stresses. Our own scripts fit the elastic constants to them, and apply the published formulas."}, "values": {"longitudinal_sound_speed_of_a_polycrystal_in_km/s": null, "shear_sound_speed_of_a_polycrystal_in_km/s": null, "Debye_mean_of_the_sound_speeds_in_km/s": null, "highest_sound_speed_in_any_direction_in_km/s": null, "lowest_sound_speed_in_any_direction_in_km/s": null, "acoustic_impedance_of_a_polycrystal_in_MRayl": null, "Debye_temperature_from_the_elastic_constants_in_K": null, "least_lattice_thermal_conductivity_at_300_K_by_Cahill's_model_in_W/(m_K)": null, "lattice_thermal_conductivity_at_300_K_by_Slack's_formula_in_W/(m_K)": null}, "structure": {"cell": {"a": 5.485, "b": 19.367, "c": 9.276}, "sites": [["Mn", "8c", 0.1376, 0.1231, 0.1508], ["Mn", "8c", 0.1494, 0.1223, 0.5105], ["Ge", "8c", 0.0419, 0.7291, 0.6576], ["Ge", "8c", 0.2006, 0.0282, 0.8358], ["O", "8c", 0.0285, 0.6801, 0.1628], ["O", "8c", 0.0486, 0.6896, 0.4879], ["O", "8c", 0.1162, 0.5558, 0.6814], ["O", "8c", 0.1748, 0.5697, 0.9853], ["O", "8c", 0.1718, 0.1924, 0.7189], ["O", "8c", 0.196, 0.5632, 0.3365]], "relaxed_in": "rev-vdW-DF2", "starting_structure": "a calculated one from the Materials Project"}, "notes_on_the_results": {"notes": ["Sound, from the elastic constants by VASP's rev-vdW-DF2: not settled, since a strained cell's calculation failed."]}, "run_times": {"this_calculation": ["The learned potential PET-OMat, finite-difference Hessian to precondition DFT's relaxation, 6 runs (80 atoms): 43 to 44 s each on 4 vCPUs (AMD EPYC), summing to 4.4 min.", "VASP, rev-vdW-DF2 relaxation in a fixed cell for the elastic constants, unfinished (80 atoms, 135 k-points, spin-polarised): 5.0 h on 32 vCPUs (AMD EPYC).", "Together these used 160 vCPU-hours."]}}